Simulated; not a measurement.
{"material": "amorphous SiO₂/largely crystalline HfO₂ with an oxide layer of 75% Lu and 25% Nb", "family": "dipole layers between amorphous silica and largely crystalline hafnia", "design": {"dopant": "Lu", "codopant": "Nb", "share": 25}, "added_cations_1e14_per_cm2": {"Lu": 5.44, "Nb": 1.81}, "method": "Learned potentials made this structure. NEP89 quenched the two films, and PET-MAD relaxed them, and then, with every mass set to 25 u, melted the middle of the stack at 5000 K, held it at 3200 K for 4.5 ps, cooled it to 1400 K in 9 ps and then to 100 K, and relaxed it. r²SCAN at 500 eV (PAW, Γ point, dipole correction) then relaxed it for up to 12 steps, towards 0.12 eV/Å. Atoms tagged 0 stayed where the potentials put them, and those tagged 2 moved as one body. The undoped stacks' and crystalline oxides' values were calculated beforehand in the DFT code, with the same PAW files. A threshold shift is the vacuum step of a blank, which is the same stack with a layer of HfO₂, less this stack's.", "check_against_measurements": "This method missed its check: for six elements, differences between mean shifts were 0.32 V off, where 0.25 was allowed and predicting no change gives 0.44. That supports a large change's direction, and not its size. The other quantities are unchecked. No measured shift was compared for Lu. No measured shift was compared for Nb.", "limits": "There is no silicon channel, gate metal or fixed charge, and the layer was put at the interface by hand. The potentials have no explicit long-range electrostatics. PET-MAD's energies favour large dipoles more than r²SCAN's do, so it probably exaggerates differences between layers. The slab's free faces can set its gap. The melt's height is fixed by an assumed volume for each oxide, which the added thickness mostly repeats.", "note": "This is one small glass. Its step scatters from glass to glass by 0.6 to 1.2 V, depending on the layer, so only the mean of many is a prediction. A state's shares are as the DFT code divides it among the atoms, and another division would give other shares.", "zero_of_the_shifts": "The blank only adds HfO₂ to HfO₂, which should shift nothing, yet its vacuum step lies 0.26 ± 0.05 V from that of the stack with no layer, for an unknown cause. So the zero of these shifts is unsure by about that much, and those from the blank were mostly more negative than the measured ones. This layer's mean shift is negative from the blank and positive from the stack with no layer, so the calculation doesn't show which way it moves a threshold.", "threshold_shift_of_all_cells_V": {"mean": -0.088, "standard_error": 0.078, "cells": 126, "mean_from_the_stack_with_no_layer": 0.186}, "r2SCAN": {"vacuum_step_hafnia_less_silica_eV": -2.65, "slab_gap_eV": 3.046, "highest_filled_state_shares": {"Si": 0.04, "O": 0.91, "Hf": 0.0, "Lu": 0.06, "Nb": 0.0}, "lowest_empty_state_shares": {"Si": 0.01, "O": 0.34, "Hf": 0.11, "Lu": 0.0, "Nb": 0.54}, "threshold_shift_V": 1.402, "largest_force_left_eV_per_angstrom": 0.202, "dopants": {"Lu": {"effective_coordination_number": 4.84, "oxygen_bond_angstrom": 2.187, "share_of_its_oxygens_on_Si": 0.62, "share_of_its_oxygens_on_Hf": 0.35}, "Nb": {"effective_coordination_number": 4.18, "oxygen_bond_angstrom": 1.891, "share_of_its_oxygens_on_Si": 0.22, "share_of_its_oxygens_on_Hf": 0.56}}, "Si_O_Si_bridges": 39, "oxygens_on_one_Si": 18, "O_O_bonds": 0}, "structure_from_the_learned_potentials": {"cell_angstrom": [10.5, 10.5, 29.0], "elements": "Si O O O O O O Si O Si O O Si O Si Si O O O O O O O Si O Si Si Si O Si O O Si O Si O O O Si Si O O O O O O Si Si O O O O O O Si Si O O O O O Si Si O O O O Si O Si O Si Hf O O Hf O O Hf Hf Hf O O Hf O O Hf O O O O O O Hf Hf O O Hf O O O O O O O O Hf O O Hf O O Hf Hf O O Hf O O O O O O Hf O Hf O O O Hf O O O Hf Hf Hf Hf O O O O O Hf Hf O Lu O O O Lu Lu Lu O O O O Lu O Nb O Nb O Lu O O O", "tags": "1110101010101110100110010101011000111110100101100001110011010011010000012111122211122211212122121112111211122212212212112221211112122121212122221111111111111111111111", "positions_angstrom": [[4.23, 0.259, 13.127], [1.772, 2.741, 11.673], [9.568, 3.881, 16.762], [4.388, 4.452, 5.991], [8.759, 7.81, 11.953], [7.135, 4.186, 5.924], [4.208, 1.039, 14.58], [8.097, 5.47, 6.3], [3.183, 9.554, 12.938], [2.338, 1.19, 5.735], [6.238, 1.478, 9.675], [5.652, 2.505, 7.368], [5.349, 7.175, 9.532], [6.852, 6.498, 9.858], [8.405, 3.844, 11.529], [0.326, 8.301, 8.36], [0.036, 9.71, 11.347], [5.387, 7.601, 7.969], [7.51, 8.94, 6.902], [5.217, 8.311, 10.666], [1.762, 5.077, 10.479], [2.685, 3.723, 7.703], [7.8, 0.941, 7.493], [0.893, 3.703, 10.657], [9.202, 10.196, 5.347], [5.638, 7.037, 15.382], [0.176, 9.542, 5.678], [6.8, 4.428, 13.909], [9.549, 5.746, 5.599], [3.322, 2.591, 11.186], [7.807, 9.802, 10.987], [5.148, 8.707, 5.707], [6.307, 1.23, 8.14], [0.181, 9.492, 7.292], [9.689, 7.682, 13.308], [3.979, 4.075, 11.383], [9.47, 8.333, 9.336], [4.104, 6.157, 9.798], [7.331, 5.172, 9.022], [5.132, 10.328, 5.963], [8.233, 2.393, 12.151], [1.743, 5.409, 5.763], [5.978, 4.854, 8.205], [7.457, 4.827, 12.475], [0.517, 6.892, 7.57], [3.322, 2.026, 9.641], [3.246, 5.531, 11.023], [0.481, 6.482, 5.996], [0.49, 7.967, 5.21], [2.345, 2.781, 5.278], [3.814, 0.568, 5.418], [5.918, 8.322, 14.398], [1.603, 8.466, 9.325], [9.994, 4.156, 11.331], [2.765, 4.144, 6.133], [6.256, 7.944, 6.638], [7.772, 4.023, 10.049], [1.383, 9.236, 15.2], [8.501, 5.274, 7.875], [4.139, 1.465, 12.004], [6.557, 0.323, 5.3], [7.849, 10.387, 6.231], [5.054, 2.369, 15.109], [9.28, 8.877, 14.349], [1.267, 0.123, 5.106], [0.884, 2.824, 9.271], [5.297, 0.058, 7.589], [2.272, 2.344, 8.449], [1.971, 1.234, 7.319], [5.749, 4.013, 6.814], [7.004, 6.656, 6.02], [9.222, 9.014, 10.795], [10.078, 2.088, 23.459], [7.216, 9.197, 18.238], [7.298, 3.718, 20.198], [5.822, 9.074, 19.741], [4.174, 3.308, 16.073], [3.68, 3.837, 23.886], [2.238, 7.336, 22.364], [4.829, 5.586, 23.452], [0.988, 2.092, 19.804], [2.239, 9.144, 18.28], [6.408, 1.638, 15.713], [10.076, 5.588, 23.467], [6.078, 5.586, 21.867], [6.12, 0.335, 23.833], [8.619, 4.081, 18.655], [4.742, 0.291, 20.1], [8.929, 7.339, 23.894], [1.129, 5.894, 15.244], [8.932, 0.344, 23.894], [7.317, 0.405, 20.139], [8.93, 3.836, 23.889], [4.827, 9.083, 23.457], [0.837, 9.183, 19.702], [0.828, 9.081, 21.882], [8.052, 2.118, 18.035], [8.406, 2.184, 15.941], [7.174, 7.339, 20.126], [0.871, 3.839, 23.832], [4.642, 7.423, 19.673], [0.02, 10.467, 17.355], [10.14, 0.558, 19.846], [3.356, 9.084, 22.07], [4.756, 9.506, 17.75], [2.129, 0.332, 20.236], [0.923, 5.435, 19.719], [8.608, 2.089, 22.07], [0.872, 0.338, 23.832], [7.494, 7.338, 22.36], [8.014, 3.92, 14.877], [3.68, 7.336, 23.884], [10.079, 9.087, 23.469], [5.733, 5.609, 19.677], [8.607, 9.09, 22.083], [3.352, 5.586, 22.068], [8.724, 0.079, 18.502], [0.835, 2.087, 21.876], [4.778, 3.772, 19.789], [2.239, 2.061, 18.201], [0.826, 5.591, 21.88], [3.359, 2.085, 22.075], [6.121, 3.843, 23.832], [5.982, 2.049, 19.778], [3.681, 0.334, 23.888], [3.439, 0.355, 18.551], [2.088, 5.336, 18.099], [8.27, 0.04, 16.353], [9.592, 5.917, 19.018], [7.494, 0.339, 22.366], [1.667, 7.312, 20.146], [8.606, 5.589, 22.079], [6.12, 7.332, 23.828], [3.64, 3.729, 17.991], [7.491, 3.839, 22.36], [8.157, 7.283, 18.221], [4.827, 2.086, 23.465], [6.063, 5.712, 14.562], [6.081, 2.092, 21.882], [4.632, 5.488, 17.971], [0.87, 7.338, 23.842], [6.081, 9.082, 21.875], [2.242, 3.836, 22.359], [2.244, 0.335, 22.361], [4.837, 1.881, 18.133], [6.286, 9.713, 16.207], [9.23, 6.243, 13.939], [9.554, 8.642, 18.972], [2.112, 3.812, 20.286], [1.887, 8.693, 11.334], [2.439, 7.505, 14.228], [6.54, 8.397, 12.236], [9.35, 6.846, 16.585], [0.74, 7.641, 12.902], [10.004, 1.391, 14.959], [3.084, 6.643, 12.21], [3.349, 7.232, 17.909], [6.572, 7.469, 16.645], [10.312, 10.115, 15.53], [7.191, 5.452, 18.251], [9.898, 5.482, 15.551], [5.673, 3.238, 13.844], [6.833, 1.086, 11.505], [10.185, 3.589, 19.722], [4.026, 7.128, 15.746], [5.783, 10.314, 12.853]]}, "structure_after_r2SCAN": {"cell_angstrom": [10.5, 10.5, 29.0], "elements": "Si O O O O O O Si O Si O O Si O Si Si O O O O O O O Si O Si Si Si O Si O O Si O Si O O O Si Si O O O O O O Si Si O O O O O O Si Si O O O O O Si Si O O O O Si O Si O Si Hf O O Hf O O Hf Hf Hf O O Hf O O Hf O O O O O O Hf Hf O O Hf O O O O O O O O Hf O O Hf O O Hf Hf O O Hf O O O O O O Hf O Hf O O O Hf O O O Hf Hf Hf Hf O O O O O Hf Hf O Lu O O O Lu Lu Lu O O O O Lu O Nb O Nb O Lu O O O", "tags": "1110101010101110100110010101011000111110100101100001110011010011010000012111122211122211212122121112111211122212212212112221211112122121212122221111111111111111111111", "positions_angstrom": [[4.36, -0.094, 12.995], [2.027, 2.528, 11.698], [10.142, 2.962, 16.493], [4.388, 4.452, 5.991], [8.969, 7.364, 11.914], [7.135, 4.186, 5.924], [4.447, 0.577, 14.499], [8.097, 5.47, 6.3], [3.161, 9.425, 12.722], [2.338, 1.19, 5.735], [6.295, 1.384, 9.698], [5.652, 2.505, 7.368], [5.318, 7.08, 9.484], [6.825, 6.402, 9.928], [8.615, 3.478, 11.308], [0.326, 8.301, 8.36], [0.185, 9.301, 11.578], [5.387, 7.601, 7.969], [7.51, 8.94, 6.902], [5.14, 8.196, 10.616], [1.967, 4.9, 10.659], [2.685, 3.723, 7.703], [7.8, 0.941, 7.493], [1.094, 3.525, 10.768], [9.202, 10.196, 5.347], [6.122, 6.228, 15.224], [0.176, 9.542, 5.678], [7.228, 3.685, 13.784], [9.549, 5.746, 5.599], [3.545, 2.315, 11.106], [7.943, 9.471, 11.14], [5.148, 8.707, 5.707], [6.307, 1.23, 8.14], [0.181, 9.492, 7.292], [9.957, 7.06, 13.203], [4.282, 3.771, 11.246], [9.515, 8.259, 9.367], [4.124, 6.003, 9.74], [7.358, 5.112, 9.02], [5.132, 10.328, 5.963], [8.534, 1.954, 11.713], [1.743, 5.409, 5.763], [5.978, 4.854, 8.205], [7.672, 4.298, 12.379], [0.517, 6.892, 7.57], [3.391, 1.892, 9.542], [3.53, 5.219, 11.023], [0.481, 6.482, 5.996], [0.49, 7.967, 5.21], [2.345, 2.781, 5.278], [3.814, 0.568, 5.418], [6.454, 7.488, 14.213], [1.625, 8.458, 9.295], [10.171, 3.947, 11.382], [2.765, 4.144, 6.133], [6.256, 7.944, 6.638], [7.939, 3.922, 9.914], [1.86, 8.388, 15.03], [8.501, 5.274, 7.875], [4.388, 1.183, 11.913], [6.557, 0.323, 5.3], [7.849, 10.387, 6.231], [5.646, 1.57, 14.984], [9.655, 8.175, 14.377], [1.267, 0.123, 5.106], [0.951, 2.756, 9.34], [5.297, 0.058, 7.589], [2.272, 2.344, 8.449], [1.971, 1.234, 7.319], [5.749, 4.013, 6.814], [7.004, 6.656, 6.02], [9.366, 8.721, 10.916], [11.176, 1.158, 23.283], [8.236, 8.235, 18.023], [8.382, 2.84, 20.072], [6.88, 8.191, 19.578], [5.064, 2.593, 16.063], [4.778, 2.906, 23.71], [3.336, 6.405, 22.188], [5.926, 4.655, 23.276], [1.995, 1.149, 19.617], [3.161, 8.327, 18.079], [6.99, 0.712, 15.443], [11.174, 4.657, 23.291], [7.176, 4.656, 21.691], [7.218, -0.596, 23.657], [9.578, 3.193, 18.468], [5.813, -0.6, 19.947], [10.026, 6.408, 23.718], [1.504, 4.762, 14.702], [10.03, -0.586, 23.718], [8.384, -0.564, 19.986], [10.027, 2.906, 23.713], [5.925, 8.152, 23.281], [1.854, 8.271, 19.54], [1.926, 8.15, 21.706], [8.736, 1.256, 17.968], [8.961, 1.366, 15.751], [8.249, 6.443, 19.984], [1.969, 2.908, 23.656], [5.689, 6.564, 19.594], [0.78, 10.022, 17.01], [11.18, -0.396, 19.631], [4.454, 8.154, 21.894], [5.739, 8.609, 17.64], [3.177, -0.592, 20.085], [1.919, 4.503, 19.532], [9.705, 1.158, 21.894], [1.97, -0.593, 23.656], [8.591, 6.407, 22.184], [8.538, 3.182, 14.652], [4.778, 6.405, 23.708], [11.177, 8.156, 23.293], [6.755, 4.737, 19.547], [9.704, 8.159, 21.907], [4.45, 4.655, 21.892], [9.688, -0.792, 18.304], [1.932, 1.156, 21.7], [5.873, 2.866, 19.676], [3.224, 1.132, 18.047], [1.924, 4.66, 21.704], [4.457, 1.154, 21.899], [7.219, 2.912, 23.656], [7.074, 1.158, 19.556], [4.778, -0.597, 23.712], [4.471, -0.524, 18.413], [3.023, 4.446, 17.917], [9.012, -0.696, 16.249], [10.581, 5.029, 18.893], [8.592, -0.592, 22.19], [2.727, 6.389, 19.919], [9.703, 4.658, 21.903], [7.218, 6.402, 23.652], [4.576, 2.86, 17.987], [8.589, 2.908, 22.184], [9.196, 6.379, 18.08], [5.925, 1.155, 23.288], [6.371, 4.79, 14.557], [7.179, 1.162, 21.706], [5.551, 4.634, 17.944], [1.968, 6.407, 23.666], [7.179, 8.151, 21.699], [3.34, 2.905, 22.183], [3.341, -0.596, 22.185], [5.8, 1.012, 18.008], [7.172, 8.721, 15.997], [9.487, 5.61, 13.807], [10.644, 7.795, 18.608], [3.176, 2.891, 20.076], [2.036, 8.31, 11.303], [2.694, 6.531, 14.205], [6.646, 7.938, 12.043], [10.126, 5.856, 16.372], [1.018, 6.973, 12.802], [10.427, 0.684, 14.584], [3.604, 6.194, 12.32], [4.286, 6.374, 17.863], [7.156, 6.571, 16.437], [10.905, 9.464, 15.258], [8.16, 4.583, 18.091], [10.274, 4.529, 15.146], [6.254, 2.363, 13.642], [6.871, 0.793, 11.513], [11.242, 2.655, 19.377], [4.524, 6.354, 15.645], [5.86, 9.803, 12.804]]}, "run_times": ["melt and quench of 2 cells with the learned potential PET-MAD, 64 runs (166 atoms): 3,004 to 6,030 s each on 4 vCPUs (AMD EPYC).", "r²SCAN relaxation, 127 runs (166 atoms): 113 to 1,209 s each on 16 vCPUs (AMD EPYC, Intel Xeon).", "HSE06 single point, 4 runs (166 atoms): 428 to 587 s each on 16 vCPUs (AMD EPYC)."]}